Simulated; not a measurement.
{"formula": "Ca4H6O", "space_group": "P4_2/nmc", "property": "spin–orbit splittings at the band edges", "method": {"name": "r²SCAN with spin–orbit coupling", "program": "dft", "known_error": "In our tests on 11 semiconductors with no atom heavier than tellurium, r²SCAN's split-off energies were typically 5% under the measured ones (in Carrier and Wei, arXiv:cond-mat/0403409), while its gaps are usually too narrow, and its spin splittings have had only one test against measurement (Sakano et al., arXiv:1205.3005)."}, "notes": ["The bands, and so the gap, were made self-consistent with spin–orbit coupling, with no atom moved.", "The crystal has an inversion, which with time reversal keeps every level twofold, so no band's spins are split.", "The remaining notes are on the crystal's structure and ground state.", "The gap in r²SCAN is typically 20 to 30% too narrow, by our tests."], "values": {"r²SCAN_gap_without_the_coupling_eV": 3.56, "r²SCAN_gap_with_the_coupling_eV": 3.56, "valence_top_at": "M", "conduction_bottom_at": "Γ", "valence_spin_splitting_meV": 0, "valence_spin_splitting_coefficient_α_eV_Å": 0, "conduction_spin_splitting_meV": 0, "conduction_spin_splitting_coefficient_α_eV_Å": 0}, "structure": {"origin_choice": 2, "cell": {"a": 7.592, "c": 5.465}, "sites": [["Ca", "8g", 0.25, 0.005, 0.0494], ["O", "2a", 0.75, 0.25, 0.75], ["H", "4d", 0.25, 0.25, 0.3033], ["H", "8f", 0.5338, 0.4662, 0.25]], "relaxed_in": "r²SCAN", "starting_structure": "a calculated one from the Alexandria database"}, "ground_state": {"method": "r²SCAN", "program": "dft", "energy_above_hull_meV_per_atom": 33, "magnetic_order": "none"}, "notes_on_the_results": {"notes": ["Without the coupling, the conduction edge at Γ has three levels within 216 meV. With it, the second pair of levels there lies 215 meV higher than the first, and the third 217 meV higher. The closest fit to one threefold level has a split-off energy of 3.4 meV. That doesn't count as a value, since unrelated levels can fit so small an energy by chance.", "Without the coupling, the valence edge isn't a threefold level that lies clear of the other bands, so it gets no split-off energy."]}, "run_times": {"this_property": ["r²SCAN+SOC single point with band energies (22 atoms, 45 k-points, with a search for the band edges over many further k-points): 12 s on 16 vCPUs (Intel Xeon)."]}}